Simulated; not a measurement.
{"formula": "SrCaCdO2Cl2", "space_group": "Cm", "property": "band gap", "method": {"name": "HSE06, without phonons or spin–orbit coupling, but for the values that name the coupling", "program": "dft", "known_error": "In our tests on crystals other than halides to which it gave 4 to 6 eV, HSE06 missed 14 measured band gaps by 0.4 eV on average, nearly always too narrow, and 28 edges of absorption by as much, either way."}, "notes": ["HSE06's band edges were sought on its k-mesh, at points where the ground state's bands lie at or near their edges, and where its own levels pointed to a narrower gap. So a place that symmetry doesn't fix is usually taken from those bands, and is only rough.", "Coordinates of k are in the reciprocal axes of the conventional cell."], "values": {"band_gap_eV": 4.74, "gap_type": "indirect", "valence_top_at": "near k = (0.92, 0, 0.08)", "conduction_bottom_at": "Γ", "least_direct_gap_eV": 5.0, "least_direct_gap_at": "Γ", "band_gap_with_spin_orbit_eV": 4.74}, "structure": {"cell": {"a": 12.408, "b": 3.874, "c": 7.132, "beta": 121.8}, "sites": [["Sr", "2a", 0, 0, 0], ["Ca", "2a", 0.4189, 0, 0.523], ["Cd", "2a", 0.202, 0, 0.7465], ["O", "2a", 0.022, 0, 0.6847], ["O", "2a", 0.3795, 0, 0.7995], ["Cl", "2a", 0.6059, 0, 0.3853], ["Cl", "2a", 0.7827, 0, 0.1348]], "relaxed_in": "r²SCAN", "starting_structure": "a calculated one from the Open Quantum Materials Database"}, "ground_state": {"method": "r²SCAN", "program": "dft", "energy_above_hull_meV_per_atom": 77, "band_gap_eV": 3.84, "magnetic_order": "none"}, "notes_on_the_results": {"notes": ["Spin–orbit coupling doesn't change the gap in r²SCAN on this structure, and so is taken not to change HSE06's."]}, "run_times": {"this_property": ["HSE06 single point with band energies (7 atoms, 45 k-points, bands at 6 k-points): 8 s on 16 vCPUs (AMD EPYC).", "r²SCAN+SOC single point with band energies (7 atoms, 72 k-points, with a search for the band edges over many further k-points): 25 s on 16 vCPUs (Intel Xeon).", "Together these used 8.8 vCPU-minutes.", "Of these, the runs added for a study of the band edges with spin–orbit coupling (methods run: r²SCAN+SOC) used 6.7 vCPU-minutes.", "A calculation may also rest on runs that weren't added for it."]}}